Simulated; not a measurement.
{"formula": "Ba2Pd6AuB", "space_group": "R-3m", "property": "Mössbauer parameters", "of": {"nucleus": "197Au"}, "method": {"name": "r²SCAN", "program": "dft", "known_error": "Those of linear gold(I) were 11 to 38% too small, and those of square-planar gold(III) up to 1.9 mm/s off, most of all where the measured one is near zero."}, "notes": ["Spin–orbit coupling is left out, which can move the gradients at and beside Au. In our tests it moved some heavy elements' by next to nothing, and Bi's in Bi₂Se₃ by over half.", "The line was fitted to shifts from −1.47 to +2.45 mm/s, so one outside that range may be further off."], "values": {"sites": {"Au": {"isomer_shift_mm_per_s": null, "quadrupole_splitting_mm_per_s": -3.93, "Vzz_1e21_V_per_m2": -37.1, "asymmetry": 0, "Vzz_axis": "along c"}}}, "structure": {"cell": {"a": 5.899, "c": 19.96}, "sites": [["Ba", "6c", 0, 0, 0.281], ["Pd", "18h", 0.1581, 0.8419, 0.1123], ["Au", "3a", 0, 0, 0], ["B", "3b", 0, 0, 0.5]], "relaxed_in": "r²SCAN", "starting_structure": "a calculated one from the Alexandria database"}, "ground_state": {"method": "r²SCAN", "program": "dft", "energy_above_hull_meV_per_atom": 12, "magnetic_order": "none"}, "notes_on_the_results": {"notes": ["The parameters are for atoms at rest. Velocities are for the γ ray of 77.3 keV. The splitting has the sign of eQVzz, for the ground level's tabulated quadrupole moment Q of +547 mb (Stone, IAEA, INDC(NDS)-0833, 2021).", "At Au the isomer shift comes out as +4.50 mm/s.", "By Löwdin's projections in the DFT code, Au's d orbitals hold 9.67 electrons, and dxy + dx²−y² − (dxz + dyz)/2 − dz² is +0.04, with z along the axis of Vzz. These counts move charge from anions to cations, so they compare only between sites with like neighbours, and to about 0.03 electron. A positive imbalance makes Vzz more positive, but uneven p orbitals, which aren't counted, often outweigh it.", "The isomer shift is against a source in Pt, from the density at the nucleus by a straight line that is fitted to the measured shifts of 12 sites. It misses those by nearly a fifth of their range, so the shift isn't given as a value."]}, "run_times": {"this_property": ["r²SCAN single point with electric field gradients (10 atoms, 1,960 k-points): 3.7 min on 4 vCPUs (Intel Xeon).", "r²SCAN single point with electric field gradients on a coarser k-mesh as a check (10 atoms, 11×11×11 k-mesh): 2.1 min on 4 vCPUs (Intel Xeon).", "r²SCAN single point (10 atoms, 675 k-points): 34 s on 4 vCPUs (AMD EPYC).", "Together these used 25 vCPU-minutes."]}}